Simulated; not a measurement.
{"formula": "VS3O9", "space_group": "Cc", "property": "electronic permittivity and Born charges", "method": {"name": "HSE06 perturbation theory, with the ions held, on the structure from r²SCAN+U (U = 1 eV on V), in its magnetic order and averaged over that order's domains", "program": "dft", "known_error": "In our tests of HSE06 on 15 magnetic insulators, beside four in which it gave no value or didn't finish, the electronic permittivity was typically 6% from the measured one, and no crystal's mean error was much over 10%, except in two compounds of Eu, whose values were 20 and 51% too high."}, "notes": ["The indices and the reflectance, at normal incidence, hold well below the gap and above the vibrations, and the polarisability is by Clausius and Mossotti's relation. A single permittivity is a mean over directions, and the single index and the reflectance follow from the mean electronic permittivity. The principal indices are listed lowest first, and the birefringence is their spread.", "Tensors have x along a and y in the plane of a and b, and a Born tensor is that of the atom at its site's listed position, with a row for each direction of the field. An element's sites are numbered in the structure's order.", "The structure's stability wasn't tested in HSE06.", "The remaining notes are on the crystal's structure and ground state.", "In our tests on oxides, the gap in r²SCAN with a U missed measured ones by 0.5 eV on average, and was about as often too wide as too narrow.", "r²SCAN+U can choose the wrong magnetic order, or give one to a crystal that really has none."], "caution": "Some of these results are doubtful; see the notes after them.", "values": {"electronic_permittivity": 5.91, "refractive_index": 2.43, "principal_refractive_indices": [1.613, 2.014, 3.328], "birefringence": 1.714, "reflectance_below_the_gap": 0.174, "electronic_polarisability_Å3_per_formula_unit": 26.6, "electronic_permittivity_tensor": [[4.53, 0, -3.55], [0, 4.06, 0], [-3.55, 0, 9.15]], "born_charges_e": [{"site": "V", "mean": 1.17, "tensor": [[1.59, 0.9, 1.53], [0.46, 2.27, -1.41], [2.09, -2.62, -0.35]]}, {"site": "S1", "mean": 2.39, "tensor": [[2.12, -2.35, -2.03], [0.19, -0.08, -1.05], [-1.71, 4.75, 5.14]]}, {"site": "S2", "mean": 2.99, "tensor": [[3.62, 0.79, 1.03], [1.33, 3.46, 1.55], [0.65, -2.83, 1.88]]}, {"site": "S3", "mean": 4.44, "tensor": [[3.61, 0.61, -1.18], [-0.83, 3.89, 1.77], [-0.15, 0.53, 5.81]]}, {"site": "O1", "mean": -2.16, "tensor": [[-1.45, 0.4, 1.98], [-0.96, -0.63, 1.53], [2.26, -0.54, -4.41]]}, {"site": "O2", "mean": 1.79, "tensor": [[-0.02, -4.33, -1.55], [-0.42, 2.29, 1.29], [-0.86, 9.27, 3.09]]}, {"site": "O3", "mean": -1.41, "tensor": [[-1.88, 0.97, -1.5], [1.26, -1.68, 1.63], [-0.09, -0.87, -0.67]]}, {"site": "O4", "mean": -1.03, "tensor": [[-0.99, -0.12, -0.16], [0.55, -1.44, -0.17], [-0.72, 1.18, -0.65]]}, {"site": "O5", "mean": -1.22, "tensor": [[-1.02, 0, -0.02], [0.33, -0.88, -0.18], [-0.73, 0.18, -1.74]]}, {"site": "O6", "mean": -1.23, "tensor": [[-0.78, -0.04, -0.21], [0.2, -1.17, 0.07], [-1.48, -2.12, -1.75]]}, {"site": "O7", "mean": -1.64, "tensor": [[-1.66, -0.85, 0.31], [-1.0, -2.4, 0.01], [0.29, 0.12, -0.85]]}, {"site": "O8", "mean": -2.38, "tensor": [[-0.74, 0.81, 0.88], [-0.02, -2.51, -1.94], [-0.23, -2.7, -3.9]]}, {"site": "O9", "mean": -1.7, "tensor": [[-2.41, -0.1, 0.91], [0.93, -1.1, -0.8], [0.68, -0.02, -1.59]]}]}, "structure": {"cell": {"a": 13.334, "b": 6.692, "c": 9.607, "beta": 123.07}, "sites": [["V", "4a", 0, 0.2041, 0], ["S", "4a", 0.0455, 0.3383, 0.69], ["S", "4a", 0.2701, 0.0141, 0.7723], ["S", "4a", 0.3598, 0.3688, 0.7019], ["O", "4a", 0.0391, 0.3175, 0.8369], ["O", "4a", 0.0508, 0.4529, 0.1471], ["O", "4a", 0.1562, 0.0227, 0.1167], ["O", "4a", 0.2646, 0.1447, 0.8861], ["O", "4a", 0.2402, 0.4299, 0.5831], ["O", "4a", 0.3333, 0.1731, 0.3425], ["O", "4a", 0.3556, 0.123, 0.7208], ["O", "4a", 0.4132, 0.4431, 0.8709], ["O", "4a", 0.4462, 0.388, 0.6548]], "relaxed_in": "r²SCAN+U (U = 1 eV on V)", "starting_structure": "a calculated one from the Alexandria database"}, "ground_state": {"method": "r²SCAN+U", "program": "dft", "energy_above_hull_meV_per_atom": 89, "magnetic_order": "antiferromagnetic"}, "notes_on_the_results": {"notes": ["For one entry of the Born tensor of the site O2, r²SCAN+U gives 3.71 e and HSE06 gives 9.27 e. So large a difference is rare in our runs, and either calculation's Born charges may be far off, as may any figure that rests on them.", "Where the gap without exact exchange is narrow or closed, as it is here, HSE06's electronic permittivity can be far off.", "In HSE06, a Born charge on O is over +5 e in one direction, as in very few of our runs. So the electrons may be near an instability, and these values far off."]}, "run_times": {"this_property": ["HSE06 single point (52 atoms, 12 k-points, spin-polarised): 3.6 min on 16 vCPUs (Intel Xeon).", "HSE06 DFPT permittivity and Born charges with their ground state (52 atoms, 12 k-points, further k-points of its own for the field's response, spin-polarised): 37 min on 32 vCPUs (Intel Xeon).", "Together these used 21 vCPU-hours."]}}